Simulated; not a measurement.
{"formula": "Co3RuS8", "space_group": "R-3", "property": "Bader charges", "method": {"name": "r²SCAN, with Bader's analysis of the density", "program": "our DFT code", "known_error": "In our tests on over 100 crystals, our DFT code's and VASP's mean charges of an element differed by 0.01 e in the median, and by about 0.3 e at most, in perchlorates, where our DFT code's match a calculation with all the electrons."}, "notes": ["A Bader charge is not an oxidation state: in a salt it's usually smaller, and in an alloy it also counts how the atoms share the space.", "Our own script averages the atoms' charges, and gives any maximum of the density on a bond between two like atoms of a non-metal or metalloid to those atoms.", "Electrons between the atoms, as in an electride, count as an atom's unless the density has a maximum there.", "The remaining notes are on the crystal's structure and ground state.", "Without a U, r²SCAN can turn an insulating sulfide or selenide with moments into a metal, as r²SCAN did GaV₄S₈ in our tests, though most such metals had no gap in HSE06 either.", "r²SCAN can give a metal moments that are too large, or that the real one lacks, and can choose the wrong order."], "values": {"mean_charges_e": {"Co": 0.74, "Ru": 0.68, "S": -0.36}, "mean_basin_volumes_Å3": {"Co": 9.9, "Ru": 13.5, "S": 16.1}}, "structure": {"cell": {"a": 7.882, "c": 9.598}, "sites": [["Co", "9d", 0.5, 0, 0.5], ["Ru", "3b", 0, 0, 0.5], ["S", "6c", 0, 0, 0.1088], ["S", "18f", 0.0188, 0.2606, 0.3687]], "relaxed_in": "r²SCAN", "starting_structure": "a calculated one, made by putting other elements into a structure from the Materials Project or the Crystallography Open Database and relaxing it with the learned potential PET-OMat"}, "ground_state": {"method": "r²SCAN", "program": "our DFT code", "energy_above_hull_meV_per_atom": 12, "magnetic_order": "ferromagnetic"}, "run_times": {"this_property": ["Our DFT code, r²SCAN single point with Bader charges (12 atoms, 648 k-points, spin-polarised): 45 s on 16 vCPUs (AMD EPYC)."]}}